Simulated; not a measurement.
{"material": "AgTa₀.₂₅Sb₀.₇₅O₃/BiAl₀.₅Sc₀.₅O₃ on DyScO₃(001)", "family": "junctions of perovskite oxides", "design": {"substrate": "DyScO3", "face": "001", "first": "AgTa0.25Sb0.75O3", "second": "BiAl0.5Sc0.5O3"}, "junction": "AgTa₀.₂₅Sb₀.₇₅O₃/BiAl₀.₅Sc₀.₅O₃ on DyScO₃(001)", "structure": "perovskite", "substrate": "DyScO₃", "face": "(001)", "method": {"program": "dft", "version": "0.2.0 for most permittivities and relaxations of superlattices", "settings": "PAW at 520 eV. Each layer is relaxed in r²SCAN as a strained bulk crystal. Its band edges are those of a dielectric-dependent hybrid, which is PBE0 with its share of exact exchange set once to the inverse of the layer's electronic permittivity in r²SCAN. r²SCAN adds the shifts from a finer k-mesh and from spin–orbit coupling. The potentials at the atoms of an r²SCAN superlattice line up the two layers, whose middles are held while the interfaces relax, and the barriers are the mean of its two interfaces'."}, "check_against_measurements": {"summary": "The barrier for holes was compared with five measured junctions (Schafranek et al., 2011; Treske et al., 2015; Baniecki et al., 2017; Kim et al., 2019; Hoffmann et al., 2026), which are too few for a verdict. Two of the five are photoemission values that their authors think 0.3 and 0.4 eV too small, and two more junctions were left out since laboratories disagree. Its mean error was 0.58 eV in a value, more than the measured values' mean size of 0.34 eV, and 0.43 eV in a change between two junctions, which beats predicting no change (0.73 eV) only through one of the five. Two barriers calculated as 1.1 eV were measured as 0.16 and 0.30 eV, and one calculated as −0.54 eV as 0.15 eV. HSE06, which hadn't been chosen beforehand, did better on the same five, with 0.37 eV in a value and 0.16 eV in a change. The barrier for electrons did worse than predicting no change, with a mean error of 1.2 eV on six junctions, whose values were derived from valence offsets and gaps, or from tunnelling fits that their authors call underestimates (Kim et al., 2017 and 2019; Cho et al., 2021). Alloys and the gaps are unchecked.", "properties": {"barrier for holes": {"bar": "missed, with too few cases, an error in a change of 0.43 eV, against a bar of 0.35 and 0.73 for predicting no change, and an error in a value of 0.58 eV, against a bar of 0.17", "least_change_taken_as_resolved": "0.75 eV"}}, "failed": {"barrier for electrons": "an error in a change of 0.83 eV, against a bar of 0.13 and 0.27 for predicting no change"}}, "warnings": "An alloy is one small ordered cell, the interfaces are undoped, and the atoms don't vibrate. Whether a layer could be grown, or would relax its strain, separate or take another structure, is untested. Each bulk layer keeps a centre of inversion, so a ferroelectric is calculated unpolarised. The superlattice's free planes can polarise. In five junctions with a titanate, barring their moves in the plane changed the r²SCAN line-up by up to 0.05 eV. Relaxed in the DFT code's r²SCAN, eleven alloys' lattice constants lay from 0.1% below to 0.8% above the interpolated ones, so an alloy's strains can be out by that much. Two B cations in equal amounts are in rock-salt order, whose gap may be far from a random alloy's. The layers share an AO plane at one interface and a BO₂ plane at the other, and the barriers are the mean of the two. Those planes leave no charge even where the cations' valences differ, so any electron gas is left out.", "definitions": "The barrier for electrons is the second layer's conduction edge less the first's, and that for holes is the first's valence edge less the second's. Of the four methods, the last is the result, and the only one that the check against measurements speaks of. The substrate only sets the lattice in the plane. Strain is positive under tension, against a lattice that in an alloy is interpolated linearly between calculated ones.", "barriers_from_the_first_layer_into_the_second_eV": {"r²SCAN": {"electrons": 1.75, "holes": 0.311}, "HSE06": {"electrons": 1.768, "holes": -0.092}, "dielectric-dependent hybrid": {"electrons": 1.739, "holes": -0.077}, "that hybrid with spin–orbit coupling": {"electrons": 1.327, "holes": 0.036}}, "calculated_alignment": "between straddling and staggered, as one barrier is under 0.1 eV", "layers": [{"material": "AgTa₀.₂₅Sb₀.₇₅O₃", "is_an_ordered_model_of_an_alloy": true, "strains_along_the_cell_vectors_in_the_plane_percent": [0.69, 0.69], "principal_strains_in_the_plane_percent": [0.69, 0.69], "strain_along_the_growth_percent": -0.71, "mean_bonds_A": {"Ta–O": 1.992, "Sb–O": 1.998}, "mean_B_O_B_angles_degrees": {"in the plane": 159.3, "across the plane": 155.8}, "electronic_permittivity_r2scan": 5.27, "share_of_exact_exchange": 0.19, "orbitals_of_the_edges_r2scan": {"valence": {"O 2p": 0.39, "Ag 4d": 0.599}, "conduction": {"O 2s": 0.227, "O 2p": 0.25, "Ta 6s": 0.032, "Ta 5d": 0.006, "Sb 5s": 0.297, "Ag 5s": 0.164, "Ag 4d": 0.02}}, "gap_eV": {"r²SCAN": 1.008, "HSE06": 2.059, "dielectric-dependent hybrid": 2.219, "that hybrid with spin–orbit coupling": 2.144}, "structure_before_relaxing_A": {"symbols": ["O", "O", "O", "O", "O", "O", "O", "O", "O", "O", "O", "O", "Ta", "Sb", "Sb", "Sb", "Ag", "Ag", "Ag", "Ag"], "cell": [[5.567, 0.0, 0.0], [0.0, 5.567, 0.0], [0.0, 0.0, 7.787929]], "positions": [[1.252575, 1.530925, -0.194678], [4.036075, 1.252575, 0.194678], [1.530925, 4.314425, -0.194678], [4.314425, 4.036075, 0.194678], [0.278379, 0.0, 1.946982], [2.505121, 2.7835, 1.946982], [1.252575, 1.530925, 4.088642], [4.036075, 1.252575, 3.699286], [1.530925, 4.314425, 4.088642], [4.314425, 4.036075, 3.699286], [-0.278379, 0.0, 5.840947], [3.061879, 2.7835, 5.840947], [0.0, 0.0, 0.0], [2.7835, 2.7835, 0.0], [0.0, 0.0, 3.893964], [2.7835, 2.7835, 3.893964], [2.7835, 0.0, 1.946982], [0.0, 2.7835, 1.946982], [2.7835, 0.0, 5.840947], [0.0, 2.7835, 5.840947]]}, "structure_after_relaxing_A": {"symbols": ["O", "O", "O", "O", "O", "O", "O", "O", "O", "O", "O", "O", "Ta", "Sb", "Sb", "Sb", "Ag", "Ag", "Ag", "Ag"], "cell": [[5.567, 0.0, 0.0], [0.0, 5.567, 0.0], [-0.006057, -0.059656, 7.764149]], "positions": [[1.490951, 1.232676, 7.503262], [4.270323, 1.492674, 0.271057], [1.29062, 4.01467, 7.493092], [4.069992, 4.274668, 0.260887], [0.381572, -0.010943, 1.94981], [2.332663, 2.792852, 1.945119], [1.197405, 1.552902, 4.19772], [3.975818, 1.170966, 3.559177], [1.585125, 4.336378, 4.204972], [4.363539, 3.954442, 3.566429], [5.179371, -0.048713, 5.814339], [3.22828, 2.714492, 5.81903], [-0.0, 0.0, 0.0], [2.7835, 2.7835, -0.0], [-0.003028, -0.029828, 3.882075], [2.780472, 2.753672, 3.882075], [2.775414, -0.045179, 1.92985], [-0.019842, 2.741329, 1.922921], [2.78553, -0.014477, 5.834299], [0.013786, 2.766015, 5.841228]]}}, {"material": "BiAl₀.₅Sc₀.₅O₃", "is_an_ordered_model_of_an_alloy": true, "strains_along_the_cell_vectors_in_the_plane_percent": [0.8, 0.8], "principal_strains_in_the_plane_percent": [0.8, 0.8], "strain_along_the_growth_percent": 0.83, "mean_bonds_A": {"Al–O": 1.923, "Sc–O": 2.112}, "mean_B_O_B_angles_degrees": {"in the plane": 155.0, "across the plane": 154.8}, "electronic_permittivity_r2scan": 5.72, "share_of_exact_exchange": 0.175, "orbitals_of_the_edges_r2scan": {"valence": {"O 2s": 0.006, "O 2p": 0.793, "Al 3p": 0.005, "Bi 6s": 0.166, "Bi 6p": 0.028}, "conduction": {"O 2s": 0.119, "O 2p": 0.106, "Sc 4s": 0.013, "Sc 3d": 0.183, "Bi 6s": 0.012, "Bi 6p": 0.565}}, "gap_eV": {"r²SCAN": 3.069, "HSE06": 3.735, "dielectric-dependent hybrid": 3.881, "that hybrid with spin–orbit coupling": 3.507}, "structure_before_relaxing_A": {"symbols": ["O", "O", "O", "O", "O", "O", "O", "O", "O", "O", "O", "O", "Al", "Sc", "Sc", "Al", "Bi", "Bi", "Bi", "Bi"], "cell": [[5.567, 0.0, 0.0], [0.0, 5.567, 0.0], [0.0, 0.0, 7.7739]], "positions": [[1.252575, 1.530925, -0.19434], [4.036075, 1.252575, 0.19434], [1.530925, 4.314425, -0.19434], [4.314425, 4.036075, 0.19434], [0.278361, 0.0, 1.943475], [2.505139, 2.7835, 1.943475], [1.530925, 1.252575, 4.08129], [4.314425, 1.530925, 3.69261], [1.252575, 4.036075, 4.08129], [4.036075, 4.314425, 3.69261], [-0.278361, 0.0, 5.830425], [3.061861, 2.7835, 5.830425], [0.0, 0.0, 0.0], [2.7835, 2.7835, 0.0], [0.0, 0.0, 3.88695], [2.7835, 2.7835, 3.88695], [2.7835, 0.0, 1.943475], [0.0, 2.7835, 1.943475], [2.7835, 0.0, 5.830425], [0.0, 2.7835, 5.830425]]}, "structure_after_relaxing_A": {"symbols": ["O", "O", "O", "O", "O", "O", "O", "O", "O", "O", "O", "O", "Al", "Sc", "Sc", "Al", "Bi", "Bi", "Bi", "Bi"], "cell": [[5.567, 0.0, 0.0], [0.0, 5.567, 0.0], [0.000727, -0.328622, 7.875476]], "positions": [[1.049975, 1.281193, 7.690309], [4.100312, 1.177646, 0.38315], [1.467416, 4.060732, 7.492325], [4.517753, 3.957184, 0.185167], [0.406682, 0.090902, 1.87165], [2.377182, 2.528287, 2.066088], [1.734617, 1.009373, 4.122905], [4.250552, 1.441543, 3.554588], [1.317176, 3.796835, 4.320888], [3.833111, 4.229005, 3.752571], [5.161045, -0.419525, 6.003826], [3.190546, 2.710091, 5.809388], [-0.0, -0.0, -0.0], [2.7835, 2.7835, 0.0], [0.000364, -0.164311, 3.937738], [2.783864, 2.619189, 3.937738], [2.785584, 0.193109, 2.156286], [-0.00172, 2.42608, 1.781452], [2.782143, -0.521731, 5.71919], [0.002448, 2.812298, 6.094024]]}}], "superlattice": {"thicknesses_A": {"AgTa₀.₂₅Sb₀.₇₅O₃": 21.4, "BiAl₀.₅Sc₀.₅O₃": 25.6}, "atoms_held": [1, 3, 6, 8, 11, 14, 17, 20, 23, 26, 29, 31, 34, 36, 39, 42, 45, 48, 51, 53, 56, 59, 63, 66, 70, 73, 76, 79, 82, 85, 89, 92, 95, 98, 102, 105, 108, 111, 115, 118], "structure_before_relaxing_A": {"symbols": ["O", "O", "O", "O", "O", "O", "O", "O", "O", "O", "O", "O", "O", "O", "O", "O", "O", "O", "O", "O", "O", "O", "O", "O", "O", "O", "O", "O", "O", "O", "O", "O", "O", "Ta", "Ta", "Ta", "Sb", "Sb", "Sb", "Sb", "Sb", "Sb", "Sb", "Sb", "Ag", "Ag", "Ag", "Ag", "Ag", "Ag", "Ag", "Ag", "Ag", "Ag", "Ag", "O", "O", "O", "O", "O", "O", "O", "O", "O", "O", "O", "O", "O", "O", "O", "O", "O", "O", "O", "O", "O", "O", "O", "O", "O", "O", "O", "O", "O", "O", "O", "O", "O", "O", "O", "O", "O", "O", "O", "Al", "Al", "Al", "Sc", "Sc", "Sc", "Sc", "Sc", "Sc", "Sc", "Al", "Al", "Al", "Bi", "Bi", "Bi", "Bi", "Bi", "Bi", "Bi", "Bi", "Bi", "Bi", "Bi", "Bi", "Bi"], "cell": [[5.567, 0.0, 0.0], [0.0, 5.567, 0.0], [-0.014294, -1.232076, 46.946707]], "positions": [[1.482714, 0.060257, 46.68582], [1.490951, 1.232676, 7.503262], [1.484894, 1.17302, 15.267411], [4.264266, 1.433018, 8.035206], [4.258209, 1.373362, 15.799355], [1.282383, 2.84225, 46.67565], [1.29062, 4.01467, 7.493092], [1.284563, 3.955014, 15.257241], [4.063935, 4.215012, 8.025036], [4.057878, 4.155356, 15.789185], [0.381572, -0.010943, 1.94981], [0.375515, -0.070599, 9.713959], [0.369458, -0.130255, 17.478108], [2.332663, 2.792852, 1.945119], [2.326606, 2.733196, 9.709268], [2.320549, 2.67354, 17.473417], [1.197405, 1.552902, 4.19772], [1.191348, 1.493246, 11.961869], [1.185291, 1.43359, 19.726018], [3.975818, 1.170966, 3.559177], [3.969761, 1.11131, 11.323326], [3.963704, 1.051654, 19.087475], [1.585125, 4.336378, 4.204972], [1.579068, 4.276722, 11.969121], [1.573011, 4.217066, 19.73327], [4.363539, 3.954442, 3.566429], [4.357482, 3.894786, 11.330578], [4.351425, 3.83513, 19.094727], [5.179371, -0.048713, 5.814339], [5.173314, -0.108369, 13.578488], [3.22828, 2.714492, 5.81903], [3.222223, 2.654836, 13.583179], [3.216166, 2.59518, 21.347328], [-0.0, 0.0, -0.0], [5.560943, -0.059656, 7.764149], [5.554886, -0.119312, 15.528298], [2.777443, 2.723844, 7.764149], [2.771386, 2.664188, 15.528298], [5.563972, -0.029828, 3.882075], [5.557915, -0.089484, 11.646224], [5.551858, -0.14914, 19.410373], [2.780472, 2.753672, 3.882075], [2.774415, 2.694016, 11.646224], [2.768358, 2.63436, 19.410373], [2.775414, -0.045179, 1.92985], [2.769357, -0.104835, 9.693999], [2.7633, -0.164491, 17.458148], [5.547158, 2.741329, 1.922921], [5.541101, 2.681673, 9.68707], [5.535044, 2.622017, 17.451219], [2.78553, -0.014477, 5.834299], [2.779473, -0.074133, 13.598448], [0.013786, 2.766015, 5.841228], [0.007729, 2.706359, 13.605377], [0.001672, 2.646703, 21.369526], [1.032773, 1.363606, 23.135112], [1.0335, 1.034984, 31.010588], [1.034227, 0.706362, 38.886064], [4.083837, 0.931437, 23.703429], [4.084564, 0.602815, 31.578905], [4.085291, 0.274193, 39.454381], [4.100312, 1.177646, 0.38315], [1.450214, 4.143145, 22.937128], [1.450941, 3.814523, 30.812604], [1.451668, 3.485901, 38.68808], [4.501278, 3.710975, 23.505446], [4.502005, 3.382353, 31.380922], [4.502732, 3.053731, 39.256398], [4.517753, 3.957184, 0.185167], [0.390207, -0.155307, 25.191929], [0.390934, -0.483929, 33.067405], [0.391661, -0.812551, 40.942881], [2.360707, 2.282078, 25.386367], [2.361434, 1.953456, 33.261843], [2.362161, 1.624834, 41.137319], [1.718142, 0.763164, 27.443184], [1.718869, 0.434542, 35.31866], [1.719596, 0.10592, 43.194136], [4.234077, 1.195334, 26.874867], [4.234804, 0.866712, 34.750343], [4.235531, 0.53809, 42.625819], [1.300701, 3.550626, 27.641167], [1.301428, 3.222004, 35.516643], [1.302155, 2.893382, 43.392119], [3.816636, 3.982796, 27.07285], [3.817363, 3.654174, 34.948326], [3.81809, 3.325552, 42.823802], [5.143843, -0.337112, 21.448629], [5.14457, -0.665734, 29.324105], [5.145297, 4.572644, 37.199581], [5.146024, 4.244022, 45.075057], [3.174071, 2.463882, 29.129667], [3.174798, 2.13526, 37.005143], [3.175525, 1.806638, 44.880619], [5.550525, -0.246209, 23.320279], [5.551252, -0.574831, 31.195755], [5.551979, -0.903453, 39.071231], [2.767025, 2.537291, 23.320279], [2.767752, 2.208669, 31.195755], [2.768479, 1.880047, 39.071231], [2.7835, 2.7835, 0.0], [5.550889, -0.41052, 27.258017], [5.551616, -0.739142, 35.133493], [5.552343, -1.067764, 43.008969], [2.767389, 2.37298, 27.258017], [2.768116, 2.044358, 35.133493], [2.768843, 1.715736, 43.008969], [2.769109, -0.0531, 25.476565], [2.769836, -0.381722, 33.352041], [2.770563, -0.710344, 41.227517], [5.548805, 2.179871, 25.101731], [5.549532, 1.851249, 32.977207], [5.550259, 1.522627, 40.852683], [2.764941, -0.439318, 21.163993], [2.765668, 4.79906, 29.039469], [2.766395, 4.470438, 36.914945], [2.767122, 4.141816, 44.790421], [5.552973, 2.566089, 29.414303], [5.5537, 2.237467, 37.289779], [-0.012573, 1.908845, 45.165255]]}, "structure_after_relaxing_A": {"symbols": ["O", "O", "O", "O", "O", "O", "O", "O", "O", "O", "O", "O", "O", "O", "O", "O", "O", "O", "O", "O", "O", "O", "O", "O", "O", "O", "O", "O", "O", "O", "O", "O", "O", "Ta", "Ta", "Ta", "Sb", "Sb", "Sb", "Sb", "Sb", "Sb", "Sb", "Sb", "Ag", "Ag", "Ag", "Ag", "Ag", "Ag", "Ag", "Ag", "Ag", "Ag", "Ag", "O", "O", "O", "O", "O", "O", "O", "O", "O", "O", "O", "O", "O", "O", "O", "O", "O", "O", "O", "O", "O", "O", "O", "O", "O", "O", "O", "O", "O", "O", "O", "O", "O", "O", "O", "O", "O", "O", "O", "Al", "Al", "Al", "Sc", "Sc", "Sc", "Sc", "Sc", "Sc", "Sc", "Al", "Al", "Al", "Bi", "Bi", "Bi", "Bi", "Bi", "Bi", "Bi", "Bi", "Bi", "Bi", "Bi", "Bi", "Bi"], "cell": [[5.567, 0.0, 0.0], [0.0, 5.567, 0.0], [-0.014294, -1.232076, 46.946707]], "positions": [[1.137398, 0.244967, 46.525723], [1.490951, 1.232676, 7.503262], [1.475258, 1.17056, 15.252426], [4.264266, 1.433018, 8.035206], [4.246613, 1.355808, 15.800001], [1.474581, 3.0764, 46.444445], [1.29062, 4.01467, 7.493092], [1.287392, 3.951024, 15.261652], [4.063935, 4.215012, 8.025036], [4.062921, 4.135901, 15.793933], [0.430983, 0.023471, 1.981298], [0.375515, -0.070599, 9.713959], [0.375742, -0.121586, 17.484222], [2.356516, 2.898243, 2.013606], [2.326606, 2.733196, 9.709268], [2.299551, 2.627908, 17.459219], [1.218485, 1.539941, 4.233115], [1.191348, 1.493246, 11.961869], [1.230912, 1.368792, 19.777239], [4.024164, 1.219181, 3.518408], [3.969761, 1.11131, 11.323326], [3.965962, 1.020296, 19.104021], [1.557843, 4.336815, 4.278276], [1.579068, 4.276722, 11.969121], [1.54893, 4.166166, 19.720175], [4.353834, 4.008937, 3.571634], [4.357482, 3.894786, 11.330578], [4.317042, 3.851086, 19.035568], [5.149378, -0.023198, 5.834838], [5.173314, -0.108369, 13.578488], [3.245289, 2.710542, 5.821857], [3.222223, 2.654836, 13.583179], [3.184862, 2.716226, 21.274982], [-0.009808, 0.031293, 0.093426], [5.560943, -0.059656, 7.764149], [5.555198, -0.126187, 15.535594], [2.777443, 2.723844, 7.764149], [2.769089, 2.653625, 15.518585], [5.570107, -0.015505, 3.924327], [5.557915, -0.089484, 11.646224], [5.545982, -0.172373, 19.427387], [2.777408, 2.769259, 3.897889], [2.774415, 2.694016, 11.646224], [2.777277, 2.585831, 19.370398], [2.830229, -0.14421, 1.909035], [2.769357, -0.104835, 9.693999], [2.759032, -0.186119, 17.446348], [5.561574, 2.701725, 1.938815], [5.541101, 2.681673, 9.68707], [5.526419, 2.608798, 17.453088], [2.784213, -0.004987, 5.84816], [2.779473, -0.074133, 13.598448], [0.01637, 2.77489, 5.850534], [0.007729, 2.706359, 13.605377], [0.013329, 2.525829, 21.517624], [1.576533, 0.86855, 23.14895], [1.0335, 1.034984, 31.010588], [1.035911, 0.702399, 38.861645], [4.429009, 1.250286, 23.648657], [4.084564, 0.602815, 31.578905], [4.088475, 0.26834, 39.431479], [3.939075, 1.015385, 0.123868], [1.248905, 3.89538, 23.053807], [1.450941, 3.814523, 30.812604], [1.453448, 3.481365, 38.678507], [4.010717, 4.247383, 23.47659], [4.502005, 3.382353, 31.380922], [4.502323, 3.048209, 39.248656], [4.56007, 3.831699, 0.090602], [0.389205, -0.107535, 25.223392], [0.390934, -0.483929, 33.067405], [0.395109, -0.83039, 40.900401], [2.391619, 2.25499, 25.396155], [2.361434, 1.953456, 33.261843], [2.360479, 1.599958, 41.103269], [1.751265, 0.75808, 27.453502], [1.718869, 0.434542, 35.31866], [1.713098, 0.077827, 43.147373], [4.339674, 1.288294, 26.912616], [4.234804, 0.866712, 34.750343], [4.242335, 0.512769, 42.593313], [1.296253, 3.540836, 27.622599], [1.301428, 3.222004, 35.516643], [1.290481, 2.852068, 43.325548], [3.812288, 4.00719, 27.062941], [3.817363, 3.654174, 34.948326], [3.824071, 3.292401, 42.734436], [5.183014, -0.189216, 21.356097], [5.148749, -0.648105, 29.32547], [5.145297, 4.572644, 37.199581], [5.142962, 4.165698, 44.976923], [3.176512, 2.45682, 29.131882], [3.174798, 2.13526, 37.005143], [3.20754, 1.801852, 44.819995], [5.582845, -0.271285, 23.282689], [5.551252, -0.574831, 31.195755], [5.553227, -0.904727, 39.050285], [2.771118, 2.528635, 23.321315], [2.767752, 2.208669, 31.195755], [2.768955, 1.869808, 39.054025], [2.778363, 2.73037, 0.046651], [5.549468, -0.410766, 27.287711], [5.551616, -0.739142, 35.133493], [5.55192, -1.106705, 42.924176], [2.785588, 2.367602, 27.270268], [2.768116, 2.044358, 35.133493], [2.769044, 1.689981, 42.963718], [2.690673, -0.051293, 25.331423], [2.769836, -0.381722, 33.352041], [2.771958, -0.737306, 41.178362], [5.529545, 2.202336, 25.274336], [5.549532, 1.851249, 32.977207], [5.551601, 1.522446, 40.832158], [2.765071, -0.464649, 21.696539], [2.763042, 4.811667, 29.014499], [2.766395, 4.470438, 36.914945], [2.754451, 4.118701, 44.744429], [5.554924, 2.553145, 29.428781], [5.5537, 2.237467, 37.289779], [-0.049996, 1.836739, 45.038564]]}}, "run_times": ["r²SCAN relaxation of a strained layer in the DFT code, 4 runs (20 atoms): 50 to 221 s each on 16 vCPUs (Intel Xeon).", "r²SCAN bands and permittivity of a strained layer in the DFT code, 2 runs (20 atoms): 157 to 169 s each on 16 vCPUs (Intel Xeon).", "r²SCAN, HSE06, dielectric-dependent hybrid and spin–orbit levels of a strained layer in the DFT code, 2 runs (20 atoms): 125 to 341 s each on 16 vCPUs (AMD EPYC, Intel Xeon).", "r²SCAN relaxation of the superlattice (120 atoms): 283 s on 16 vCPUs (AMD EPYC)."]}